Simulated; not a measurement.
{"formula": "K3Dy2TmO6", "space_group": "C2/m", "property": "Bader charges", "method": {"name": "r²SCAN, with Bader's analysis of the density", "program": "our DFT code", "known_error": "In our tests on ten compounds of lanthanides with 4f in the core, our DFT code's charge on the lanthanide was 0.03 to 0.08 e higher than VASP's, and no other element's differed by more."}, "notes": ["A Bader charge is not an oxidation state: in a salt it's usually smaller, and in an alloy it also counts how the atoms share the space.", "Our own script averages the atoms' charges, and gives any maximum of the density on a bond between two like atoms of a non-metal or metalloid to those atoms.", "The remaining notes are on the crystal's structure and ground state.", "Dy and Tm are calculated as trivalent, with their 4f electrons held in the core, so those moments and levels are left out. Their PAW files are pslibrary's, regenerated with an added f projector that was set by agreement with VASP.", "Tm's empty 4f level may really lie below the conduction band, and narrow the gap.", "The gap in r²SCAN is usually too narrow, unless a real 4f level lies inside it."], "values": {"mean_charges_e": {"K": 0.81, "Dy": 2.11, "Tm": 2.13, "O": -1.46}, "mean_basin_volumes_Å3": {"K": 18.3, "Dy": 13.8, "Tm": 12.6, "O": 15.7}}, "structure": {"cell": {"a": 5.942, "b": 10.291, "c": 6.497, "beta": 107.75}, "sites": [["K", "2a", 0, 0, 0], ["K", "4g", 0, 0.3338, 0], ["Dy", "4h", 0, 0.1667, 0.5], ["Tm", "2d", 0, 0.5, 0.5], ["O", "4i", 0.2329, 0, 0.6852], ["O", "8j", 0.2262, 0.3356, 0.6853]], "relaxed_in": "r²SCAN", "starting_structure": "a calculated one from the Alexandria database"}, "ground_state": {"method": "r²SCAN", "program": "our DFT code", "energy_above_hull_meV_per_atom": 1, "magnetic_order_without_4f_moments": "none"}, "run_times": {"this_property": ["Our DFT code, r²SCAN single point with Bader charges (12 atoms, 200 k-points): 20 s on 4 vCPUs (Intel Xeon)."]}}